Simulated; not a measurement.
{"formula": "YbPtP", "space_group": "P-6m2", "property": "magnetic ground state among collinear orders", "method": {"name": "r²SCAN", "program": "dft", "known_error": "On compounds of Ce, Yb and the actinides in our tests, it told rightly whether a magnet has a net moment or is an antiferromagnet in 29 of 41, and gave moments to 30 of 43 that have no magnetic order."}, "notes": ["The moments are spins alone, and a site's is that within a sphere whose radius is about 0.4 of its atom's shortest bond.", "The values with spin–orbit coupling rest on a further run, with no atom moved and the spins started along c. All the others leave it out.", "A real form can lie above another if it is made at high pressure or temperature. DFT can also misrank two forms, as r²SCAN puts rutile above anatase, and hcp Co above bcc.", "r²SCAN binds trivalent Yb too weakly, by about 0.6 eV for each Yb atom beyond its usual error, and divalent YbCl₂ by 0.4, in our tests against measurement. It also puts Yb's filled 4f levels too high, which narrows the gap of a compound of divalent Yb or closes it."], "caution": "Some of these results are doubtful; see the notes after them.", "values": {"magnetic_order": "antiferromagnetic", "kind_of_order_is_decided_in_this_method": true, "net_moment_μB_per_formula_unit": 0.0, "site_moments_μB": {"Yb": [0.32, -0.32]}, "with_spin_orbit": {"sizes_of_spin_moments_μB": {"Yb": 0.12}}, "without_it_on_the_same_k_points": {"sizes_of_spin_moments_μB": {"Yb": 0.34}}, "list_of_orders": [{"order": "the ground state's order (spins opposed in none of the Yb–Yb pairs at 4.01 Å and 2/3 at 4.06 Å)", "energy_meV_per_magnetic_atom": -13.2}, {"order": "spins opposed in all of the Yb–Yb pairs at 4.01 Å and 2/3 at 4.06 Å", "energy_meV_per_magnetic_atom": -12.1}, {"order": "parallel spins (0.2 μB on Yb)", "energy_meV_per_magnetic_atom": 0}, {"order": "spins opposed in all of the Yb–Yb pairs at 4.01 Å and none at 4.06 Å (0.2 μB on Yb)", "energy_meV_per_magnetic_atom": 1.7}]}, "structure": {"cell": {"a": 4.072, "c": 3.994}, "sites": [["Yb", "1a", 0, 0, 0], ["Pt", "1d", "1/3", "2/3", 0.5], ["P", "1f", "2/3", "1/3", 0.5]], "relaxed_in": "r²SCAN", "starting_structure": "a calculated one from the Materials Project"}, "ground_state": {"method": "r²SCAN", "program": "dft", "energy_above_hull_meV_per_atom": 12}, "notes_on_the_results": {"notes": ["By their coarse meshes of k-points, the list's energies can be several meV off.", "The crystal lies 12 meV per atom above another structure of this formula, one from OQMD in space group I4_1md.", "Spins are parallel out to 3.99 Å, and opposed in 2/3 of the Yb–Yb pairs at 4.07 Å and in 2/3 at 5.70 Å. The spins form alternating (100) layers, 3.5 Å apart. DFT often gives a metal weak moments that the real one lacks, so this one's may not be real.", "This is the lowest state found from five collinear starts. The list's distances and energies, per Yb, are from rougher runs with fewer k-points, on the structure relaxed from parallel spins. With the two compared states relaxed and with the full k-points, this state lies 8.3 meV per Yb below parallel spins. The list leaves out the state without moments, which lies at +2.3.", "Spin–orbit coupling takes the ground state's density of states at the Fermi level from 1.34 to 2.79 per eV per atom. So large a change may come from a sharp peak, and is then unreliable."]}}